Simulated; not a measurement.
{"property": "capture of carriers at a defect's level", "host": "β-Si₃N₄", "formula": "Si3N4", "space_group": "P6_3/m", "defect": "Ge on a site of Si next to an interstitial O", "symbol": "Ge_Si–O_i", "level": "(0/-1)", "series": ["Capture at the levels of Ge_Si–O_i in β-Si₃N₄", "Capture at the (0/-1) level of Ge_Si in β-Si₃N₄, alone and with a neighbouring defect", "Capture at the (0/-1) level of O_i in β-Si₃N₄, alone and with a neighbouring defect"], "method": "Every value is calculated by DFT, and not measured, in our plane-wave PAW DFT code. Each is under its method's name: the screened hybrid HSE06; DD-r²SCAN, which is r²SCAN with a share of 1/ε∞ = 0.248 of unscreened exact exchange; the middle-range hybrid HISS; or plain r²SCAN, whose gap is too narrow. The cell has 168 sites, on r²SCAN's lattice, with one mean-value k-point and smooth cutoffs centred on 510 eV (HSE06 and HISS) and 540 eV (DD-r²SCAN and r²SCAN). Each charge's start came from a search of many sites, shapes and spins in r²SCAN and HSE06, on an earlier build. HSE06 relaxed those starts. To find two states that a downhill path joins, one charge's structure is then given the other charge and relaxed. Each method relaxed both states at those spins, and followed each along the line through the minima, with closed shells kept unpolarised. Lower electronic states were searched for at both minima's structures, and not at the other points. The points take a looser SCF tolerance than the default, which moved a test's energy by under 0.2 meV. Where the carrier leaves its orbital on the defect, the difference of the two curves is extended as a straight line. Levels have Kumagai and Oba's correction (Phys. Rev. B 89, 195205), and count from that method's own band edges. The ions beyond the cell are added, as a second vibration that a point charge displaces, to the relaxation energies, Huang–Rhys factors, light, barriers and cross-sections. Cross-sections follow Alkauskas, Yan and Van de Walle (Phys. Rev. B 90, 075202), on each method's anharmonic curves. All take HSE06's electron–phonon coupling with the bands within 26 meV of the edge, uncorrected for the cell's charge, and a point charge's Sommerfeld factor at HSE06's harmonic mean mass. That analysis is by our own code. There is no spin–orbit coupling, dispersion term, vibrational entropy or narrowing of the gap by vibrations.", "lab_check": {"result": "This kind missed most of the marks that were set before it was compared with measurements. Only its levels passed. The figures are HSE06's, mostly for Si, Ge and GaN, and no gate oxide or silicon nitride was checked.", "levels": "Passed in HSE06 and DD-r²SCAN, and missed in the other two. 55 of 57 were found, and missed by 0.13 eV on average (10% of the gap), and by up to 0.67. DD-r²SCAN's missed by 0.13, HISS's by 0.18 and r²SCAN's by 0.28. Differences within a host missed by 0.14 eV, which is 90% of their mean size, though those over 0.2 eV had the right sign in 93% of pairs. The only three in oxides (Ga₂O₃ and ZnO) were all about 0.4 eV too shallow (34 to 71% of their depth). HSE06's gaps of GaN and AlN are 8% too narrow, and the other hybrids' 5 to 16% too wide. Oxides' gaps may be further off.", "relaxation_energies": "Missed. 20 were too large by 0.17 eV on average (53% of the measured mean), as an offset and not a factor, and the other hybrids' were larger still. In GaN about 0.07 eV of that comes from how the measured ones are defined. Changes within a host were good to 28%, and those over 0.1 eV had the right sign in 96% of pairs. Ten phonon energies were 37% too low, largely as they leave out the ions beyond the cell.", "light": "Missed. All 16 energies were too low, by 0.45 eV on average (17%; DD-r²SCAN's missed by 12% and HISS's by 11%) and by up to 1.3 in ZnO, though changes over 0.2 eV within a host all had the right sign. Ten widths in GaN were within 11% on average, but their order was unreliable.", "cross_sections": "Missed badly. 30 of 44 got a value. The 16 that release under three times their relaxation energy were off by a median factor of 10, and by up to 10⁵. The other 14 were off by a median factor of about 6,000, and by up to 10¹⁰ or more, nearly all too low, as were all 7 at attractive centres.", "barriers": "Missed. The cross-sections' own had a value for only 11, which missed by 0.02 eV on average, or as much as their size. Of the 16 classical barriers on the curves, 8 were under 0.1 eV, and the rest were 0.12 to 2.3 eV. So a high barrier or a small cross-section here doesn't show that the real capture is slow."}, "known_error": "A random sample, of 69 levels of 25 defects, was repeated in HSE06 in a cell about twice as large, at one k-point. In gaps over 2 eV the levels moved by 0.3% of the gap on average, the relaxation energies by 1.5% of their mean and the barriers by 5% of theirs. In narrower gaps those were 1.3%, 7% and 27%, the last mostly in a few cases. Cross-sections typically moved under twofold, but at worst by over 10⁵ (in Ge). By the later, fuller set of those repeats, about one in nine distances between the minima, and one in seven Huang–Rhys factors, moved by 10% or more. Searching 26 crossings in all coordinates changed their barriers by about 20% of their mean, and lowered 5 by over 0.1 eV. In a small cell, VASP's HSE06 repeated 172 sums of the two relaxation energies to 0.3% of their mean in the wider gaps, and to 0.5% in the narrower. In one more it ended in another electronic state, and was 55% higher. A barrier that rests on an extended curve is rough. Searching 61 defects again, with three times the random moves, found a lower state at 7 of their 183 stable charges (4%).", "definitions": "Q is the mass-weighted distance along the straight line from the higher charge's minimum (x = 0) to the lower's (x = 1). A charge's relaxation energy is its energy at the other's structure above its own minimum. Its phonon energy is from the cell's curvature along Q about that minimum, and its Huang–Rhys factor counts the phonons in its relaxation. A barrier on the curves is the least classical energy at which the two states meet, with the carrier at its band's edge. Tunnelling or a crossing off the line can make a real activation energy far lower, and a repulsive centre's field adds to it. Marcus's is (released − λ)²/4λ, for the mean relaxation energy λ, where the two are within twofold. A capture is inverted if it releases more than the final charge's relaxation energy. Light's energies are vertical ones, between the level and that band's edge. They're given where they lie in the gap and both charges keep the carrier on the defect, and don't show that it glows. A width is at half height, for a Gaussian. It takes one vibration along the line for all those in the cell, and so is narrower than they would give wherever soft and stiff ones both take part. A cross-section is for direct capture by many phonons alone, into one final structure, and is the coefficient over √(3kT/m), with the density-of-states mass. It leaves out capture through excited or hydrogen-like states, other vibrations, Auger capture and light, so a real one can be far larger. The carrier is taken to be in its band, though many oxides trap holes by themselves. A host's atom between the sites, with an empty site beside it, has sometimes just swung aside by about 1 Å, with its bonds whole. A small v is a vacancy.", "notes_with_values_in_HSE06_unless_they_name_another_method": ["Some of these results are doubtful; see the notes after them."], "band_gap_eV": {"HSE06": 5.77, "DD-r²SCAN": 6.95, "HISS": 6.62, "r²SCAN": 4.99}, "level_above_valence_band_eV": {"HSE06": 2.53, "DD-r²SCAN": 2.91, "HISS": 3.04, "r²SCAN": 1.71}, "distance_between_the_minima_u½Å": {"HSE06": 2.55, "DD-r²SCAN": 2.6, "HISS": 2.65, "r²SCAN": 2.53}, "longest_move_of_an_atom_Å": {"HSE06": 0.37, "DD-r²SCAN": 0.41, "HISS": 0.43, "r²SCAN": 0.36}, "part_of_each_relaxation_energy_from_ions_beyond_the_cell_eV": 0.21, "states": [{"charge": 0, "net_spin_μB": 0, "structure_in_HSE06": "One O lies between the sites, with 1 N at 1.47 Å and 1 Si at 1.81 Å. One Ge lies on a 4-fold site of Si, with 4 N at 1.79 to 1.87 Å. Those two atoms are 2.58 Å apart.", "relaxation_energy_eV": {"HSE06": 2.68, "DD-r²SCAN": 2.88, "HISS": 3.21, "r²SCAN": 2.0}, "phonon_energy_meV": {"HSE06": 92, "DD-r²SCAN": 94, "HISS": 101, "r²SCAN": 84}, "Huang_Rhys_factor": {"HSE06": 28.0, "DD-r²SCAN": 30.0, "HISS": 31.0, "r²SCAN": 23.0}}, {"charge": -1, "net_spin_μB": 1, "structure_in_HSE06": "One O lies between the sites, with 1 Si at 1.76 Å and 1 N at 2.17 Å. One Ge lies on a 4-fold site of Si, with 4 N at 1.82 to 1.83 Å. Those two atoms are 2.72 Å apart.", "relaxation_is_a_rough_one_from_an_extended_curve_in": "HSE06, HISS and r²SCAN", "relaxation_energy_eV": {"HSE06": 4.05, "DD-r²SCAN": 4.06, "HISS": 4.48, "r²SCAN": 3.77}, "phonon_energy_meV": {"HSE06": 58, "DD-r²SCAN": 57, "HISS": 57, "r²SCAN": 57}, "Huang_Rhys_factor": {"HSE06": 68.0, "DD-r²SCAN": 69.0, "HISS": 76.0, "r²SCAN": 64.0}}], "electron_capture": {"reaction": "Ge_Si–O_i(0) + e⁻ → Ge_Si–O_i(-1)", "centre": "neutral", "energy_released_eV": {"HSE06": 3.24, "DD-r²SCAN": 4.04, "HISS": 3.58, "r²SCAN": 3.28}, "barrier_rests_on_an_extended_curve_in": "HSE06, DD-r²SCAN, HISS and r²SCAN", "barrier_on_the_curves_eV": {"HSE06": 0.05, "DD-r²SCAN": 0.0, "HISS": 0.06, "r²SCAN": 0.02}, "Marcus's_barrier_eV": {"HSE06": 0.0, "DD-r²SCAN": 0.02, "HISS": 0.0, "r²SCAN": 0.01}, "absorbed_light_that_frees_the_carrier_eV": {"DD-r²SCAN": 6.92}, "no_cross_section": "No usable electron–phonon coupling was obtained."}, "hole_capture": {"reaction": "Ge_Si–O_i(-1) + h⁺ → Ge_Si–O_i(0)", "centre": "attractive", "energy_released_eV": {"HSE06": 2.53, "DD-r²SCAN": 2.91, "HISS": 3.04, "r²SCAN": 1.71}, "barrier_rests_on_an_extended_curve_in": "r²SCAN", "barrier_on_the_curves_eV": {"HSE06": 0.01, "DD-r²SCAN": 0.0, "HISS": 0.01, "r²SCAN": 0.06}, "Marcus's_barrier_eV": {"HSE06": 0.05, "DD-r²SCAN": 0.02, "HISS": 0.04, "r²SCAN": 0.12}, "no_cross_section": "No usable electron–phonon coupling was obtained."}, "agreement_between_methods": {"the_level_lies": {"in the gap's lower half": "HSE06, DD-r²SCAN, HISS and r²SCAN"}, "the_lower_barrier_on_the_curves_is": {"neither, within 0.05 eV or both too high": "HSE06, DD-r²SCAN and r²SCAN", "the hole's": "HISS"}, "the_electron's_capture_is": {"not inverted": "HSE06, DD-r²SCAN, HISS and r²SCAN"}, "the_hole's_capture_is": {"not inverted": "HSE06, HISS and r²SCAN", "inverted": "DD-r²SCAN"}, "range_of_λ_among_the_hybrids_as_percent_of_its_mean": 13}, "atoms_in_HSE06": {"orbital_that_takes_the_carrier": "By Löwdin's projections at x = 0.5 and one k-point, which can make like atoms differ, it has 52% on O1 (mostly p) and 36% on N1 (mostly p), and 1% on the half of the atoms that is furthest from the defect.", "bonds_and_near_distances_that_change_most_Å_from_0_to_-1": ["N1–O1 1.474 → 2.167", "Si1–N6 1.781 → 1.905", "Si2–N1 1.775 → 1.713", "Si1–N1 1.833 → 1.777", "N1–Ge1 1.870 → 1.817", "Si1–O1 1.807 → 1.757"], "columns": "atom | place at x = 0, in Å from the defect's middle | move to x = 1, in Å | moments at x = 0 and 1, in μB | Bader charges likewise", "nearest_atoms": ["O1 | 0.77 -0.69 -0.78 | 0.33 -0.12 0.11 | 0.00 0.71 | -0.88 -1.03", "Ge1 | -0.77 0.69 0.78 | 0.01 -0.05 -0.08 | 0.00 0.01 | 2.26 2.26", "N1 | -0.65 -0.28 -0.82 | -0.36 -0.02 -0.02 | 0.00 0.18 | -1.42 -2.01", "N2 | -2.21 1.75 0.71 | 0.01 0.00 0.02 | 0.00 0.00 | -2.15 -2.17", "N3 | 0.70 1.74 0.72 | -0.01 0.00 -0.01 | 0.00 0.00 | -2.16 -2.17", "Si1 | -0.38 -2.09 -0.76 | 0.11 0.18 0.01 | 0.00 0.01 | 3.21 3.20", "N4 | -0.69 -0.38 2.25 | 0.00 0.00 -0.02 | 0.00 0.00 | -2.14 -2.16", "Si2 | -0.74 0.70 -2.30 | -0.03 -0.04 0.06 | 0.00 0.01 | 3.19 3.19", "N5 | 2.69 -2.72 -0.74 | 0.02 -0.04 0.01 | 0.00 0.05 | -2.38 -2.35", "N6 | -2.05 -2.70 -0.74 | 0.04 0.01 0.00 | 0.00 0.00 | -2.38 -2.35"]}, "curves_in_HSE06": {"columns": "x | Q in u½Å | the cell's energy in eV above its own minimum, of Ge_Si–O_i(0) | of Ge_Si–O_i(-1). Brackets mark a point that the curve leaves out, as one charge's electrons are changing their state there or before it, and a dash one that wasn't obtained.", "points": ["-0.49 | -1.24 | 2.665 | –", "-0.39 | -0.98 | 1.452 | –", "-0.27 | -0.70 | 0.633 | –", "-0.18 | -0.46 | 0.244 | (3.816)", "0.00 | 0.00 | 0.000 | (3.470)", "0.25 | 0.64 | 0.308 | 2.060", "0.50 | 1.28 | 0.982 | 0.817", "0.75 | 1.92 | 1.761 | 0.180", "1.00 | 2.55 | 2.473 | 0.000", "1.21 | 3.10 | 2.978 | 0.109", "1.51 | 3.86 | (3.632) | 0.574", "1.81 | 4.62 | (4.452) | 1.398", "2.12 | 5.41 | – | 2.599"]}, "host_crystal": {"primitive_cell_Å": ["0.0000 0.0000 -2.9061", "3.8027 -6.5865 0.0000", "-7.6055 0.0000 0.0000"], "supercell_matrix": [[0, 2, 1], [0, 1, -1], [-4, -1, 0]], "nearest_image_Å": 13.2, "means_over_directions_in_r²SCAN": {"optical_permittivity": 4.02, "static_permittivity": 7.75, "mean_longitudinal_optical_phonon_meV": 130}, "masses_of_one_band_and_valley_in_HSE06": {"electron": {"density_of_states": 0.71, "harmonic_mean": 0.47}, "hole": {"density_of_states": 1.0, "harmonic_mean": 0.96}}}, "notes_on_the_results": {"notes_with_values_in_HSE06_unless_they_name_another_method": ["At the other charge's structure Ge_Si–O_i(0) has a lower electronic state than the one whose values are given: by 0.31 eV in HSE06 (net spin 2 μB), 0.55 eV in DD-r²SCAN (net spin 2 μB), 0.53 eV in HISS (net spin 2 μB) and 0.31 eV in r²SCAN (net spin 2 μB).", "Ge_Si–O_i(-1) is never the lowest charge (a negative U), by at least 0.14 eV: 0 and -2 are equal at 2.38 eV from the valence band's edge.", "In DD-r²SCAN the carrier changes its orbital on the defect between the minima. The curves keep to one orbital, so barriers beyond that change are less sure.", "In r²SCAN the relaxation energy of Ge_Si–O_i(0) is from a calculated point that the curves leave out, where the carrier has partly spread. The extended curve passes above it, at 2.27 eV, since the spreading lowers that point and the extension can overshoot, so the hole's barrier is rough."]}, "run_times": ["HSE06 relaxation and search for lower electronic states in our DFT code, 3 runs (169 atoms): 21 to 23 s each on one H100.", "HSE06 in our DFT code: both charges' relaxations, the points of both curves, and the searches for lower electronic states (169 atoms): 164 s on one H100.", "HSE06 relaxation of the perfect supercell, and band edges in the primitive cell, in our DFT code (168 atoms): 12 s on one H200.", "HSE06 electron–phonon couplings with the band edges in our DFT code (169 atoms): 47 s on one H100.", "DD-r²SCAN in our DFT code: both charges' relaxations, the points of both curves, and the searches for lower electronic states (169 atoms): 230 s on one H100.", "DD-r²SCAN relaxation of the perfect supercell, and band edges in the primitive cell, in our DFT code (168 atoms): 16 s on one H200.", "HISS in our DFT code: both charges' relaxations, the points of both curves, and the searches for lower electronic states (169 atoms): 217 s on one H100.", "HISS relaxation of the perfect supercell, and band edges in the primitive cell, in our DFT code (168 atoms): 27 s on one H200.", "r²SCAN in our DFT code: both charges' relaxations, the points of both curves, and the searches for lower electronic states (169 atoms): 638 s on 32 vCPUs (Intel Xeon 6975P-C).", "r²SCAN relaxation of the perfect supercell, and band edges in the primitive cell, in our DFT code (168 atoms): 9 s on 32 vCPUs (AMD EPYC)."]}